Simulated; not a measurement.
{"material": "Al(111) on Mo-ended Mo₃Si(110) (A15 structure)", "family": "metal films on ceramics with which they would react", "design": {"metal": "Al(111)", "substrate": "Mo3Si(110):Mo"}, "interface": "Al(111) on Mo-ended Mo₃Si(110) (A15 structure)", "metal_structure": "fcc", "model": "A clean film on a clean face, at 0 K. It is strained to a common cell with at least six of its atoms to a layer, and never to a smaller one or a multiple of that, even where the two lattices match, so it usually meets the face at many different sites. The work of adhesion is the work to part them, or twice the metal's surface energy if that is less. The contact angle follows from it by the Young–Dupré equation.", "method": "r²SCAN+rVV10 with PAW at 450 eV, in the DFT code. The learned potential PET-MAD searched for the face's reconstruction and the film's placing, and DFT relaxed the lowest that it found, with the ceramic's lower half held and the film's outer layers rigid. There is no dipole correction. Each material's crystal and surface energy, and an insulator's band edges, were calculated once beforehand, and aren't among this design's timed runs.", "check_against_measurements": {"summary": "This method failed its check. On 45 pairs that would react, changes in the work of adhesion were 1.3 J/m² from those of liquid drops, mostly read at second hand, where 0.45 was allowed and predicting none gives 0.94. Under half of the large changes had the right sign. The drops' works were divided by 0.78, for temperature. A real drop lies on the products of its reaction, while this film lies on the unreacted crystal. The angle was not scored, and the height and any barrier are unchecked.", "properties": {}}, "warnings": ["This face's ending names its highest atoms, or an ionic crystal's highest cation, which needn't make up its whole outer plane."], "caution": "Some of these results are doubtful; see the notes after them.", "work_of_adhesion_J_per_m2": 2.06, "work_to_part_J_per_m2": 4.54, "work_to_part_before_sides_relax_J_per_m2": 5.89, "work_to_part_by_PET_MAD_J_per_m2": 4.14, "given_back_as_sides_relax_J_per_m2": {"film": 1.06, "ceramic": 0.29}, "contact_angle_degrees": 0, "metal_surface_energy_J_per_m2": 1.03, "ceramic_surface_energy_mean_of_both_faces_J_per_m2": 3.19, "first_layer_above_highest_ceramic_atom_angstrom": 1.48, "first_layer_to_nearest_ceramic_atom": {"Al–Mo": {"least_angstrom": 2.56, "mean_angstrom": 2.63, "film_atoms": 10, "film_atoms_near_the_least": 10, "near_means_within_angstrom": 0.35}, "Al–Si": {"least_angstrom": 4.14, "mean_angstrom": 4.52, "film_atoms": 10, "film_atoms_near_the_least": 5, "near_means_within_angstrom": 0.35}}, "in_the_top_angstrom_of_a_cell_of_the_bare_face": "4 Mo", "area_angstrom2": 67.2, "film_principal_strains": [-0.0024, -0.0226], "angle_as_laid_between_film_shortest_in_plane_bond_and_face_shortest_repeat_degrees": 29.5, "k_mesh": [5, 2, 1], "crystals": ["Mo₃Si is indexed in Pm-3n, with a = 4.874 Å, as DFT relaxed it. It started from the Crystallography Open Database's entry 1539541, which PET-MAD relaxed first."], "structure_relaxed_by_PET_MAD": {"cell_angstrom": [[0.0, -4.874, 0.0], [13.786, 0.0, 0.0], [0.0, 0.0, 29.373]], "elements": ["Mo", "Mo", "Mo", "Mo", "Mo", "Mo", "Mo", "Mo", "Mo", "Mo", "Mo", "Mo", "Si", "Si", "Si", "Si", "Mo", "Mo", "Mo", "Mo", "Mo", "Mo", "Mo", "Mo", "Mo", "Mo", "Mo", "Mo", "Si", "Si", "Si", "Si", "Mo", "Mo", "Mo", "Mo", "Mo", "Mo", "Mo", "Mo", "Mo", "Mo", "Mo", "Mo", "Si", "Si", "Si", "Si", "Al", "Al", "Al", "Al", "Al", "Al", "Al", "Al", "Al", "Al", "Al", "Al", "Al", "Al", "Al", "Al", "Al", "Al", "Al", "Al", "Al", "Al", "Al", "Al", "Al", "Al", "Al", "Al", "Al", "Al", "Al", "Al", "Al", "Al", "Al", "Al", "Al", "Al", "Al", "Al"], "positions_angstrom": [[11.153, -2.494, 14.777], [4.257, -2.423, 14.816], [12.967, 0.036, 14.792], [6.096, 0.005, 14.822], [8.64, -1.235, 13.874], [1.706, -1.211, 13.883], [8.65, -3.679, 13.899], [1.695, -3.641, 13.9], [12.902, -2.434, 13.052], [6.008, -2.434, 13.051], [11.225, -4.89, 13.05], [4.336, -4.87, 13.051], [13.78, 0.006, 12.2], [6.894, 0.002, 12.216], [10.348, -2.448, 12.193], [3.448, -2.435, 12.216], [7.766, -2.441, 11.339], [0.874, -2.435, 11.338], [9.466, -4.88, 11.333], [2.575, -4.872, 11.339], [12.065, -1.221, 10.466], [5.171, -1.218, 10.474], [12.065, -3.659, 10.472], [5.172, -3.656, 10.472], [9.478, -2.437, 9.588], [2.585, -2.437, 9.588], [7.755, 0.0, 9.588], [0.862, 0.0, 9.588], [10.339, -4.874, 8.712], [3.446, -4.874, 8.712], [6.894, -2.437, 8.712], [0.001, -2.437, 8.712], [11.294, -2.437, 7.866], [4.4, -2.437, 7.866], [12.832, -4.874, 7.866], [5.939, -4.874, 7.866], [8.616, -1.219, 7.016], [1.723, -1.219, 7.016], [8.616, -3.656, 7.016], [1.724, -3.656, 7.016], [13.009, -2.438, 6.063], [6.116, -2.438, 6.063], [11.116, 0.0, 6.063], [4.223, 0.0, 6.063], [13.702, -0.001, 5.5], [6.809, -0.001, 5.5], [10.423, -2.437, 5.5], [3.53, -2.437, 5.5], [3.413, -4.873, 15.572], [2.416, -2.439, 16.608], [5.075, -3.588, 17.114], [5.273, -1.151, 17.116], [7.941, -4.936, 16.643], [6.944, -2.455, 15.569], [10.414, -4.986, 15.67], [9.452, -2.523, 16.671], [14.708, -4.853, 16.659], [13.708, -2.353, 15.67], [4.294, 0.032, 19.323], [2.987, -2.386, 19.287], [7.21, 0.06, 19.282], [5.838, -2.405, 19.358], [10.003, 0.081, 18.727], [8.599, -2.371, 19.232], [12.118, 1.11, 17.209], [11.371, -2.302, 19.315], [15.276, 0.061, 19.293], [14.105, -2.358, 18.615], [4.391, -1.544, 21.57], [3.013, 0.893, 21.57], [7.148, -1.544, 21.57], [5.77, 0.893, 21.57], [9.906, -1.544, 21.57], [8.527, 0.893, 21.57], [12.663, -1.544, 21.57], [11.284, 0.893, 21.57], [15.42, -1.544, 21.57], [14.041, 0.893, 21.57], [4.391, -3.169, 23.873], [3.013, -0.732, 23.873], [7.148, -3.169, 23.873], [5.77, -0.732, 23.873], [9.906, -3.169, 23.873], [8.527, -0.732, 23.873], [12.663, -3.169, 23.873], [11.284, -0.732, 23.873], [15.42, -3.169, 23.873], [14.041, -0.732, 23.873]]}, "structure_relaxed_by_DFT": {"cell_angstrom": [[0.0, -4.874, 0.0], [13.786, 0.0, 0.0], [0.0, 0.0, 29.373]], "elements": ["Mo", "Mo", "Mo", "Mo", "Mo", "Mo", "Mo", "Mo", "Mo", "Mo", "Mo", "Mo", "Si", "Si", "Si", "Si", "Mo", "Mo", "Mo", "Mo", "Mo", "Mo", "Mo", "Mo", "Mo", "Mo", "Mo", "Mo", "Si", "Si", "Si", "Si", "Mo", "Mo", "Mo", "Mo", "Mo", "Mo", "Mo", "Mo", "Mo", "Mo", "Mo", "Mo", "Si", "Si", "Si", "Si", "Al", "Al", "Al", "Al", "Al", "Al", "Al", "Al", "Al", "Al", "Al", "Al", "Al", "Al", "Al", "Al", "Al", "Al", "Al", "Al", "Al", "Al", "Al", "Al", "Al", "Al", "Al", "Al", "Al", "Al", "Al", "Al", "Al", "Al", "Al", "Al", "Al", "Al", "Al", "Al"], "positions_angstrom": [[11.176, -2.492, 14.741], [4.289, -2.419, 14.797], [12.943, 0.038, 14.759], [6.058, 0.009, 14.813], [8.638, -1.225, 13.851], [1.698, -1.209, 13.848], [8.654, -3.675, 13.868], [1.683, -3.636, 13.869], [12.9, -2.434, 13.009], [6.008, -2.431, 13.026], [11.223, -4.882, 13.014], [4.337, -4.867, 13.03], [13.778, 0.006, 12.174], [6.896, 0.005, 12.201], [10.343, -2.444, 12.173], [3.442, -2.436, 12.201], [7.757, -2.438, 11.3], [0.867, -2.433, 11.293], [9.473, -4.877, 11.294], [2.585, -4.871, 11.299], [12.061, -1.219, 10.454], [5.17, -1.217, 10.463], [12.062, -3.658, 10.452], [5.17, -3.654, 10.462], [9.478, -2.437, 9.588], [2.585, -2.437, 9.588], [7.755, 0.0, 9.588], [0.862, 0.0, 9.588], [10.339, -4.874, 8.712], [3.446, -4.874, 8.712], [6.894, -2.437, 8.712], [0.001, -2.437, 8.712], [11.294, -2.437, 7.866], [4.4, -2.437, 7.866], [12.832, -4.874, 7.866], [5.939, -4.874, 7.866], [8.616, -1.219, 7.016], [1.723, -1.219, 7.016], [8.616, -3.656, 7.016], [1.724, -3.656, 7.016], [13.009, -2.438, 6.063], [6.116, -2.438, 6.063], [11.116, 0.0, 6.063], [4.223, 0.0, 6.063], [13.702, -0.001, 5.5], [6.809, -0.001, 5.5], [10.423, -2.437, 5.5], [3.53, -2.437, 5.5], [3.377, -4.868, 15.553], [2.412, -2.433, 16.545], [5.074, -3.581, 17.081], [5.258, -1.146, 17.079], [7.936, -4.917, 16.585], [6.97, -2.45, 15.556], [10.403, -4.99, 15.635], [9.459, -2.51, 16.636], [14.699, -4.856, 16.625], [13.716, -2.346, 15.627], [4.292, 0.042, 19.276], [3.008, -2.382, 19.23], [7.172, 0.074, 19.235], [5.832, -2.394, 19.307], [9.938, 0.099, 18.644], [8.551, -2.354, 19.163], [12.116, 1.11, 17.163], [11.334, -2.279, 19.234], [15.303, 0.058, 19.236], [14.131, -2.368, 18.54], [4.386, -1.55, 21.524], [3.007, 0.888, 21.524], [7.143, -1.55, 21.524], [5.765, 0.888, 21.524], [9.9, -1.55, 21.524], [8.522, 0.888, 21.524], [12.658, -1.55, 21.524], [11.279, 0.888, 21.524], [15.415, -1.55, 21.524], [14.036, 0.888, 21.524], [4.386, -3.174, 23.827], [3.007, -0.737, 23.827], [7.143, -3.174, 23.827], [5.765, -0.737, 23.827], [9.9, -3.174, 23.827], [8.522, -0.737, 23.827], [12.658, -3.174, 23.827], [11.279, -0.737, 23.827], [15.415, -3.174, 23.827], [14.036, -0.737, 23.827]]}, "work_of_adhesion_is_capped": "The calculated work to part is larger than the metal's own work of cohesion, so the work of adhesion is the latter. The work to part is the interface's, and a margin of under about 0.1 J/m² doesn't settle which would break first.", "notes_on_the_results": {"warnings": ["The first layer's atoms have moved sideways against one another by 0.9 Å in rms, so that layer has turned or rearranged under the rest of the film, and the results are for that structure. In PET-MAD this placing takes 4.14 J/m² to part, against a median of 3.95 for all 16.", "The first layer has been pulled out of shape. For 2 of its 10 Al, the nearest atom of the film's other layers is 3.83 to 3.92 Å away, against 2.80 Å as it was laid. Parting the film just behind that layer wasn't calculated.", "In every placing that PET-MAD tried, some atom left its layer, so this interface is not abrupt.", "By PET-MAD's energies of known phases, these two would react, by 0.26 eV an atom. This is their contact before any new phase has grown."]}, "run_times": ["search of a film's placings with PET-MAD (88 atoms): 91 s on 16 vCPUs (Intel Xeon).", "r²SCAN+rVV10 relaxation of a slab, 6 runs (40 to 88 atoms): 51 to 417 s each on 16 vCPUs (AMD EPYC, Intel Xeon)."]}